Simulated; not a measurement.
{"formula": "ZrRh6Zn5", "space_group": "Cmmm", "property": "relaxed structure and formation energy", "method": {"name": "r²SCAN", "program": "dft", "known_error": "On alloys and other crystals with few anions or none in our tests, it missed measured formation enthalpies by 0.05 eV per atom and volumes by 1.5% on average. Its competing phases and elements may have used any of our builds. Put on one zero, their energies agreed within 0.13 meV per atom in nine of ten, but about one magnetic run in fifty ended in another state."}, "notes": ["A learned potential took the relaxation's first steps, and DFT finished it. No distortion of lower symmetry was looked for, except any that an order of spins or orbitals brings, so the crystal may be unstable against one.", "The hull is built from a list of measured and predicted phases of these elements, in the same method. Most of those were relaxed by a learned potential and then loosely by DFT, which in a few left the potential's cell as it was.", "In our tests the cohesive energies of 22 transition metals missed by 0.4 eV per atom on average, and a compound carries its elements' errors in proportion.", "The states at the Fermi level are averaged over about 0.1 eV.", "A label such as Rh1 counts that element's sites, in the structure's order.", "The formation energy is relative to ω-Zr (lower in r²SCAN than its usual form), fcc Rh and hcp Zn.", "Our list of phases has no other structure of this formula, so none was compared."], "structure": {"cell": {"a": 4.299, "b": 12.815, "c": 6.077}, "sites": [["Zr", "2a", 0, 0, 0], ["Rh", "4l", 0, 0.5, 0.2603], ["Rh", "8n", 0, 0.17, 0.2548], ["Zn", "2d", 0, 0, 0.5], ["Zn", "4i", 0, 0.3331, 0], ["Zn", "4j", 0, 0.3345, 0.5]], "relaxed_in": "r²SCAN", "before_relaxation": {"source": "a calculated one from the Alexandria database", "space_group": "Cmmm", "cell": {"a": 4.342, "b": 12.968, "c": 6.157}, "sites": [["Zr", "2a", 0, 0, 0], ["Rh", "4l", 0, 0.5, 0.2606], ["Rh", "8n", 0, 0.1698, 0.2544], ["Zn", "2d", 0, 0, 0.5], ["Zn", "4i", 0, 0.3335, 0], ["Zn", "4j", 0, 0.334, 0.5]]}}, "values": {"formation_energy_eV_per_atom": -0.601, "energy_above_hull_meV_per_atom": 0, "cohesive_energy_eV_per_atom": 4.41, "band_gap_eV": 0.0, "states_at_fermi_level_per_eV_per_atom": 0.36, "unenhanced_sommerfeld_coefficient_mJ_per_K2_per_mol_of_atoms": 0.86, "density_g_per_cm3": 10.27, "volume_Å3_per_atom": 13.95, "magnetic_order": "none", "dimensions_of_bonding": 3, "is_polar": false, "nearest_neighbours_Å": {"Rh–Zn": 2.57, "Zr–Rh": 2.67}, "neighbours": {"Zr": "8 Rh at 2.67 Å and 6 Zn (4 at 3.03 and 2 at 3.04 Å)", "Rh1": "6 Zn (2 at 2.57, 2 at 2.60 and 2 at 2.66 Å), 2 Zr at 2.67 Å and 5 Rh (1 at 2.91 and 4 at 3.06 Å)", "Rh2": "7 Zn at 2.58 to 2.65 Å, 1 Zr at 2.67 Å and 6 Rh at 2.97 to 3.10 Å", "Zn1": "8 Rh (4 at 2.60 and 4 at 2.64 Å), 4 Zn at 3.02 Å and 2 Zr at 3.04 Å", "Zn2": "8 Rh (2 at 2.60, 4 at 2.65 and 2 at 2.66 Å), 4 Zn (2 at 3.03 and 2 at 3.04 Å) and 2 Zr at 3.03 Å", "Zn3": "8 Rh (2 at 2.57, 2 at 2.58 and 4 at 2.62 Å) and 6 Zn (2 at 3.02, 2 at 3.04 and 2 at 3.05 Å)"}, "lowest_mixture_of_other_formulas": [{"formula": "ZrRh4Zn3", "space_group": "P4/mmm", "share_of_atoms": 0.667, "formation_energy_eV_per_atom": -0.68, "structure_is_from": "OQMD"}, {"formula": "RhZn", "space_group": "Pm-3m", "share_of_atoms": 0.333, "formation_energy_eV_per_atom": -0.436, "structure_is_from": "the Materials Project"}], "energy_above_that_mixture_meV_per_atom": -2}, "notes_on_the_results": {"notes": ["The relaxed crystal is itself among the listed phases, one from Alexandria.", "No lower state came from starting with parallel spins."]}, "run_times": {"relaxation_and_ground_state": ["The learned potential PET-MAD, first guess at the structure, which DFT may not use (12 atoms): 15 s on 4 vCPUs (AMD EPYC).", "r²SCAN single point, 5 runs (12 atoms): from 11 s (192 k-points, light settings) to 24 s (540 k-points) on 4 vCPUs (AMD EPYC), summing to 84 s.", "r²SCAN relaxation, 2 runs (12 atoms, 4 steps): 11 s (216 k-points) and 17 s (540 k-points) on 16 vCPUs (AMD EPYC).", "r²SCAN single point with band energies (12 atoms, 270 k-points, bands at 238 k-points): 13 s on 16 vCPUs (AMD EPYC).", "Together these used 18 vCPU-minutes."]}}